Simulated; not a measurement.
{"formula": "RhPd2Al3", "space_group": "P-3m1", "property": "electric field gradients and quadrupole couplings", "method": {"name": "r²SCAN", "program": "our DFT code", "known_error": "In our tests on 74 crystals, 83 quadrupole couplings of various elements lay typically 10% from the measured ones, and within 25% four times in five, though small ones can be far off."}, "notes": ["The gradients are for atoms at rest. Vzz is the tensor's principal value of largest size. A coupling is the size of eQVzz/h, for the isotope's tabulated quadrupole moment Q (Stone, IAEA, INDC(NDS)-0833, 2021). A site's number counts its element's sites in the structure's order.", "The gradient at Pd is what is left of large parts that cancel. In our repeats of gradients over 0.3 × 10²¹ V/m² that passed our other checks, our DFT code's and VASP's sizes differed by over a quarter at 3 of 36 sites of Pd and 12 of 55 of Pt."], "caution": "Some of these results are doubtful; see the notes after them.", "values": {"sites": {"Rh": {"Vzz_1e21_V_per_m2": -0.64, "asymmetry": 0.0}, "Pd": {"Vzz_1e21_V_per_m2": 0.38, "asymmetry": 0.0, "isotope": "105Pd", "quadrupole_coupling_size_MHz": 6.01, "highest_NQR_line_MHz": 1.8}, "Al1": {"Vzz_1e21_V_per_m2": -1.05, "asymmetry": 0.0, "Vzz_axis": "along c (towards a neighbouring Rh)", "isotope": "27Al", "quadrupole_coupling_size_MHz": 3.72, "highest_NQR_line_MHz": 1.12}, "Al2": {"Vzz_1e21_V_per_m2": 0.54, "asymmetry": 0.0, "Vzz_axis": "along c (towards a neighbouring Pd)", "isotope": "27Al", "quadrupole_coupling_size_MHz": 1.91, "highest_NQR_line_MHz": 0.573}}}, "structure": {"cell": {"a": 4.282, "c": 5.248}, "sites": [["Rh", "1a", 0, 0, 0], ["Pd", "2d", "1/3", "2/3", 0.3313], ["Al", "1b", 0, 0, 0.5], ["Al", "2d", "1/3", "2/3", 0.8386]], "relaxed_in": "r²SCAN", "starting_structure": "a calculated one from the Alexandria database"}, "ground_state": {"method": "r²SCAN", "program": "our DFT code", "energy_above_hull_meV_per_atom": 64, "magnetic_order": "none"}, "notes_on_the_results": {"notes": ["By Löwdin's projections, Al1's p orbital along the axis of Vzz holds 0.77 electrons, and the two across it 0.74 each on average; Al2's p orbital along the axis of Vzz holds 0.73 electrons, and the two across it 0.75 each on average. These counts move charge from anions to cations, so they compare only between sites with like neighbours, and to about 0.03 electron. In our tests an imbalance of under 0.2 electron followed the gradient poorly.", "At Rh and Pd, a coarser mesh of k-points may change the gradient by up to a quarter, or by 0.04 × 10²¹ V/m² where it is small."]}, "run_times": {"this_property": ["Our DFT code, r²SCAN single point with electric field gradients (6 atoms, 5,808 k-points): 10 s on 16 vCPUs (Intel Xeon).", "Our DFT code, r²SCAN single point with electric field gradients (6 atoms, 2,304 k-points): 20 s on 4 vCPUs (Intel Xeon).", "Our DFT code, r²SCAN single point (6 atoms, 1,152 k-points): 29 s on 4 vCPUs (Intel Xeon).", "Together these used 5.9 vCPU-minutes."]}}